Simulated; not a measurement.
{"formula": "HoFeO3", "space_group": "Pnma", "property": "infrared spectrum", "method": {"name": "r²SCAN+U (U = 2.5 eV on Fe), from the harmonic vibrations at Γ and the Born charges, with those charges from Berry phases, and with the electronic permittivity in HSE06", "program": "our DFT code", "known_error": "In our tests of r²SCAN on 200 measured infrared and Raman lines of 41 crystals, half of the frequencies were within 1.6% and nine in ten within 7%, soft ones worst, but no intensity was compared with a measurement; none of those tests used our PAW files with 4f in the core or was on a magnet."}, "notes": ["In our tests HSE06's electronic permittivity was 5% below the measured one in MnO, and 7 to 25% below PBEsol+U's in four oxides.", "By symmetry, the optical modes are 7Ag + 5B1g + 7B2g + 5B3g, seen in Raman spectra alone; 9B1u + 7B2u + 9B3u, seen in infrared spectra alone; and 8Au, seen in neither.", "Only a few kinds of bond are examined in naming a mode's motion, so it may also stretch others.", "The lines are at their harmonic, transverse frequencies. Stability away from Γ wasn't calculated. Intensities are areas, averaged over directions and for a mole of the formula as it's written. A relative one has the largest as 100, and is null where symmetry forbids the line. Brackets give the direction of the field that is absorbed. Only the main shares of the kinetic energy are given.", "The remaining notes are on the crystal's structure and ground state.", "Ho is calculated as trivalent, with its 4f electrons held in the core, so their moment and levels are left out. Its PAW file is pslibrary's, regenerated with an added f projector that was set by agreement with VASP.", "In our tests on oxides, the gap in r²SCAN with a U missed measured ones by 0.5 eV on average, and was about as often too wide as too narrow.", "r²SCAN+U can choose the wrong magnetic order, or give one to a crystal that really has none."], "structure": {"cell": {"a": 5.587, "b": 7.601, "c": 5.25}, "sites": [["Ho", "4c", 0.0707, 0.25, 0.4795], ["Fe", "4a", 0, 0, 0], ["O", "4c", 0.4574, 0.25, 0.6166], ["O", "8d", 0.1948, 0.5597, 0.6917]], "relaxed_in": "r²SCAN+U (U = 2.5 eV on Fe)", "starting_structure": "a measured one from the Crystallography Open Database"}, "values": {"infrared_active_lines": 25, "strongest_line_cm-1": 322, "its_intensity_km_per_mol": 952, "total_intensity_km_per_mol": 4913, "highest_polar_longitudinal_frequency_cm-1": 671, "lines": [{"frequency_cm-1": 78, "symmetry": "Au", "relative_intensity": null, "raman_active": false, "kinetic_energy": "Ho 79%"}, {"frequency_cm-1": 102, "symmetry": "B3u (∥ a)", "relative_intensity": 0, "raman_active": false, "kinetic_energy": "Ho 81%, Fe 16%"}, {"frequency_cm-1": 110, "symmetry": "B2g", "relative_intensity": null, "raman_active": true, "kinetic_energy": "Ho 97%"}, {"frequency_cm-1": 113, "symmetry": "Ag", "relative_intensity": null, "raman_active": true, "kinetic_energy": "Ho 98%"}, {"frequency_cm-1": 115, "symmetry": "B1u (∥ c)", "relative_intensity": 0, "raman_active": false, "kinetic_energy": "Ho 80%, Fe 17%"}, {"frequency_cm-1": 120, "symmetry": "B3g", "relative_intensity": null, "raman_active": true, "kinetic_energy": "Ho 95%"}, {"frequency_cm-1": 134, "symmetry": "B1g", "relative_intensity": null, "raman_active": true, "kinetic_energy": "Ho 85%, O 15%"}, {"frequency_cm-1": 137, "symmetry": "Ag", "relative_intensity": null, "raman_active": true, "kinetic_energy": "Ho 91%"}, {"frequency_cm-1": 154, "symmetry": "B2u (∥ b)", "relative_intensity": 27, "raman_active": false, "kinetic_energy": "O 55%, Ho 27%, Fe 18%"}, {"frequency_cm-1": 163, "symmetry": "Au", "relative_intensity": null, "raman_active": false, "kinetic_energy": "Fe 54%, O 31%, Ho 15%"}, {"frequency_cm-1": 163, "symmetry": "B2g", "relative_intensity": null, "raman_active": true, "kinetic_energy": "Ho 99%"}, {"frequency_cm-1": 168, "symmetry": "B2u (∥ b)", "relative_intensity": 0, "raman_active": false, "kinetic_energy": "Fe 86%"}, {"frequency_cm-1": 177, "symmetry": "B1u (∥ c)", "relative_intensity": 20, "raman_active": false, "kinetic_energy": "Ho 34%, O 34%, Fe 31%"}, {"frequency_cm-1": 196, "symmetry": "B3u (∥ a)", "relative_intensity": 2, "raman_active": false, "kinetic_energy": "Fe 57%, Ho 33%"}, {"frequency_cm-1": 204, "symmetry": "Au", "relative_intensity": null, "raman_active": false, "kinetic_energy": "Fe 92%"}, {"frequency_cm-1": 240, "symmetry": "Au", "relative_intensity": null, "raman_active": false, "kinetic_energy": "O 59%, Fe 41%"}, {"frequency_cm-1": 241, "symmetry": "B3u (∥ a)", "relative_intensity": 40, "raman_active": false, "kinetic_energy": "O 50%, Fe 48%"}, {"frequency_cm-1": 257, "symmetry": "B1g", "relative_intensity": null, "raman_active": true, "kinetic_energy": "O 90%"}, {"frequency_cm-1": 258, "symmetry": "B1u (∥ c)", "relative_intensity": 49, "raman_active": false, "kinetic_energy": "Fe 72%, O 25%"}, {"frequency_cm-1": 266, "symmetry": "B2u (∥ b)", "relative_intensity": 41, "raman_active": false, "kinetic_energy": "Fe 73%, O 26%"}, {"frequency_cm-1": 270, "symmetry": "Ag", "relative_intensity": null, "raman_active": true, "kinetic_energy": "O 91%"}, {"frequency_cm-1": 287, "symmetry": "B1u (∥ c)", "relative_intensity": 25, "raman_active": false, "kinetic_energy": "Fe 58%, O 37%"}, {"frequency_cm-1": 300, "symmetry": "B3u (∥ a)", "relative_intensity": 0, "raman_active": false, "kinetic_energy": "O 49%, Fe 38%"}, {"frequency_cm-1": 310, "symmetry": "Au", "relative_intensity": null, "raman_active": false, "kinetic_energy": "Fe 81%, O 18%"}, {"frequency_cm-1": 313, "symmetry": "B2u (∥ b)", "relative_intensity": 5, "raman_active": false, "kinetic_energy": "Fe 84%"}, {"frequency_cm-1": 319, "symmetry": "B3g", "relative_intensity": null, "raman_active": true, "kinetic_energy": "O 95%"}, {"frequency_cm-1": 322, "symmetry": "B3u (∥ a)", "relative_intensity": 100, "raman_active": false, "kinetic_energy": "Fe 52%, O 47%", "motion": "stretches Fe–O"}, {"frequency_cm-1": 324, "symmetry": "B2g", "relative_intensity": null, "raman_active": true, "kinetic_energy": "O 98%"}, {"frequency_cm-1": 337, "symmetry": "B1u (∥ c)", "relative_intensity": 0, "raman_active": false, "kinetic_energy": "O 50%, Fe 39%"}, {"frequency_cm-1": 344, "symmetry": "Ag", "relative_intensity": null, "raman_active": true, "kinetic_energy": "O 100%"}, {"frequency_cm-1": 348, "symmetry": "B3u (∥ a)", "relative_intensity": 0, "raman_active": false, "kinetic_energy": "O 54%, Fe 40%"}, {"frequency_cm-1": 360, "symmetry": "B1u (∥ c)", "relative_intensity": 20, "raman_active": false, "kinetic_energy": "O 53%, Fe 43%", "motion": "stretches Fe–O"}, {"frequency_cm-1": 361, "symmetry": "B2g", "relative_intensity": null, "raman_active": true, "kinetic_energy": "O 98%"}, {"frequency_cm-1": 362, "symmetry": "B2u (∥ b)", "relative_intensity": 66, "raman_active": false, "kinetic_energy": "O 85%", "motion": "stretches Fe–O"}, {"frequency_cm-1": 365, "symmetry": "B1g", "relative_intensity": null, "raman_active": true, "kinetic_energy": "O 97%"}, {"frequency_cm-1": 372, "symmetry": "Au", "relative_intensity": null, "raman_active": false, "kinetic_energy": "O 82%, Fe 16%", "motion": "stretches Fe–O"}, {"frequency_cm-1": 418, "symmetry": "B1u (∥ c)", "relative_intensity": 45, "raman_active": false, "kinetic_energy": "O 83%, Fe 16%", "motion": "stretches Fe–O"}, {"frequency_cm-1": 425, "symmetry": "Ag", "relative_intensity": null, "raman_active": true, "kinetic_energy": "O 100%", "motion": "stretches Fe–O"}, {"frequency_cm-1": 428, "symmetry": "B3g", "relative_intensity": null, "raman_active": true, "kinetic_energy": "O 100%", "motion": "stretches Fe–O"}, {"frequency_cm-1": 434, "symmetry": "B1g", "relative_intensity": null, "raman_active": true, "kinetic_energy": "O 100%", "motion": "stretches Fe–O"}, {"frequency_cm-1": 436, "symmetry": "Ag", "relative_intensity": null, "raman_active": true, "kinetic_energy": "O 98%"}, {"frequency_cm-1": 443, "symmetry": "B3u (∥ a)", "relative_intensity": 28, "raman_active": false, "kinetic_energy": "O 88%", "motion": "stretches Fe–O"}, {"frequency_cm-1": 474, "symmetry": "B3g", "relative_intensity": null, "raman_active": true, "kinetic_energy": "O 100%"}, {"frequency_cm-1": 488, "symmetry": "Au", "relative_intensity": null, "raman_active": false, "kinetic_energy": "O 94%", "motion": "stretches Fe–O"}, {"frequency_cm-1": 498, "symmetry": "B2g", "relative_intensity": null, "raman_active": true, "kinetic_energy": "O 99%"}, {"frequency_cm-1": 500, "symmetry": "B2u (∥ b)", "relative_intensity": 2, "raman_active": false, "kinetic_energy": "O 97%", "motion": "stretches Fe–O"}, {"frequency_cm-1": 504, "symmetry": "Ag", "relative_intensity": null, "raman_active": true, "kinetic_energy": "O 100%"}, {"frequency_cm-1": 524, "symmetry": "B1u (∥ c)", "relative_intensity": 2, "raman_active": false, "kinetic_energy": "O 99%"}, {"frequency_cm-1": 530, "symmetry": "B2u (∥ b)", "relative_intensity": 19, "raman_active": false, "kinetic_energy": "O 97%", "motion": "stretches Fe–O"}, {"frequency_cm-1": 532, "symmetry": "Au", "relative_intensity": null, "raman_active": false, "kinetic_energy": "O 98%", "motion": "stretches Fe–O"}, {"frequency_cm-1": 532, "symmetry": "B3u (∥ a)", "relative_intensity": 13, "raman_active": false, "kinetic_energy": "O 97%", "motion": "stretches Fe–O"}, {"frequency_cm-1": 546, "symmetry": "B3u (∥ a)", "relative_intensity": 0, "raman_active": false, "kinetic_energy": "O 85%"}, {"frequency_cm-1": 552, "symmetry": "B2g", "relative_intensity": null, "raman_active": true, "kinetic_energy": "O 100%"}, {"frequency_cm-1": 562, "symmetry": "B1u (∥ c)", "relative_intensity": 10, "raman_active": false, "kinetic_energy": "O 98%", "motion": "stretches Fe–O"}, {"frequency_cm-1": 607, "symmetry": "B1g", "relative_intensity": null, "raman_active": true, "kinetic_energy": "O 98%", "motion": "stretches Fe–O"}, {"frequency_cm-1": 632, "symmetry": "B2g", "relative_intensity": null, "raman_active": true, "kinetic_energy": "O 100%", "motion": "stretches Fe–O"}, {"frequency_cm-1": 654, "symmetry": "B3g", "relative_intensity": null, "raman_active": true, "kinetic_energy": "O 100%", "motion": "stretches Fe–O"}]}, "ground_state": {"method": "r²SCAN+U", "program": "our DFT code", "energy_above_hull_meV_per_atom": 0, "magnetic_order_without_4f_moments": "antiferromagnetic"}, "notes_on_the_results": {"notes": ["The Born charges, as means over directions and each element's atoms, are 3.83 for Ho, 3.95 for Fe and −2.59 for O. A line's dipole needn't follow from the mean Born charges, since their principal values run from −3.31 to −1.91 for O."]}, "run_times": {"this_property": ["Our DFT code, r²SCAN+U finite-difference Γ-point phonons with their ground state (20 atoms, 72 k-points, spin-polarised): 19 min on 16 vCPUs (Intel Xeon).", "Our DFT code, r²SCAN+U single point with Berry-phase polarisation, 18 runs (20 atoms, 144 k-points, spin-polarised): 22 s to 1.8 min each on 16 vCPUs, summing to 11 min.", "Our DFT code, HSE06 single point (20 atoms, 24 k-points, spin-polarised): 2.3 min on 16 vCPUs (Intel Xeon).", "Our DFT code, HSE06 DFPT permittivity and Born charges with their ground state (20 atoms, 24 k-points, spin-polarised): 17 min on 32 vCPUs (Intel Xeon).", "Together these used 18 vCPU-hours."]}}